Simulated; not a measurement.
{"formula": "CuAuO2", "space_group": "C2/m", "property": "magnetic ground state among collinear orders", "method": {"name": "r²SCAN", "program": "dft", "known_error": "On oxides and halides that come out as metals without a U in our tests, it told rightly whether a magnet has a net moment or is an antiferromagnet in 25 of 44, and gave moments to 32 of 38 that have no magnetic order. Its competing phases and elements may have used any of our builds. Put on one zero, their energies agreed within 0.13 meV per atom in nine of ten, but about one magnetic run in fifty ended in another state."}, "notes": ["The moments are spins alone, and a site's is that within a sphere whose radius is about 0.4 of its atom's shortest bond.", "The values with spin–orbit coupling rest on a further run, with no atom moved and the spins started along c. All the others leave it out.", "The polarisation is averaged over about 0.1 eV.", "r²SCAN binds monovalent Cu in oxides too weakly against divalent Cu and the metal, by about 0.1 eV for each Cu atom in our test against measurement. So it makes Cu₂O unstable against CuO and Cu, though the real one is stable.", "Without a U, r²SCAN can turn an insulating oxide or halide with moments into a metal.", "r²SCAN can give a metal moments that are too large, or that the real one lacks, and can choose the wrong order."], "caution": "Some of these results are doubtful; see the notes after them.", "structure": {"cell": {"a": 6.045, "b": 2.787, "c": 6.08, "beta": 97.59}, "sites": [["Cu", "2a", 0, 0, 0], ["Au", "2d", 0, 0.5, 0.5], ["O", "4i", 0.4102, 0, 0.1716]], "relaxed_in": "r²SCAN", "starting_structure": "a calculated one from the Materials Project"}, "values": {"magnetic_order": "ferromagnetic", "kind_of_order_is_decided_in_this_method": false, "net_moment_μB_per_formula_unit": 0.3, "magnetisation_T": 0.07, "site_moments_μB": {"Cu": 0.19, "O": 0.04}, "spin_polarisation_at_fermi_level_percent": 74, "with_spin_orbit": {"sizes_of_spin_moments_μB": {"Cu": 0.2}, "net_spin_moment_μB_per_formula_unit": 0.3}, "without_it_on_the_same_k_points": {"sizes_of_spin_moments_μB": {"Cu": 0.19}, "net_spin_moment_μB_per_formula_unit": 0.3}, "list_of_orders": [{"order": "spins opposed in all of the Cu–Cu pairs at 3.33 Å and none at 6.08 Å", "energy_meV_per_magnetic_atom": -0.8}, {"order": "parallel spins", "energy_meV_per_magnetic_atom": 0}, {"order": "spins opposed in all of the Cu–Cu pairs at 3.33 Å and all at 6.08 Å", "energy_meV_per_magnetic_atom": 3.6}, {"order": "spins opposed in none of the Cu–Cu pairs at 3.33 Å and all at 6.08 Å", "energy_meV_per_magnetic_atom": 4.5}]}, "ground_state": {"method": "r²SCAN", "program": "dft", "energy_above_hull_meV_per_atom": 24}, "notes_on_the_results": {"notes": ["By their coarse meshes of k-points, the list's energies can be several meV off.", "The crystal lies 24 meV per atom above another structure of this formula, one built by analogy with a form of AgCuO₂, in space group P6_3/mmc.", "The magnetic order is undecided, since the lowest states are too close to rank with confidence. One of them has opposed spins and no net moment, and the values are for another.", "No state is clearly lower than this one, of those found from 11 collinear starts. The list's distances and energies, per Cu, are from rougher runs with fewer k-points, on the structure relaxed from parallel spins. With the two compared states relaxed and with the full k-points, the best other state lies 0.2 meV per Cu lower. That is so slight that parallel spins are shown by convention. The list leaves out the state without moments, which lies at +8.7."]}}